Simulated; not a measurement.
{"material": "amorphous Ge₄₉Te₅₁", "nominal_atomic_percent": {"Ge": 49.0, "Te": 51.0}, "how_its_cells_were_made": "A learned potential (a NEP) cooled 6 melts of about 100 atoms (starting temperature 1200 K) at 0.7 to 2.1 K/ps, under 0.3 GPa, and another, PET-MAD, annealed them. VASP, in r²SCAN+rVV10 without spin, then relaxed each glass's atoms and volume at 0 K. The melts were cooled under a load, which was chosen to bring six trial glasses near their measured densities. So fast a quench leaves more disorder than a real glass has, and the composition may really crystallise or unmix.", "remarks": ["Some of these results are doubtful; see the notes after them."], "cell": "Number 5 of 5. One cell's values scatter about the glass's.", "atoms_in_the_cell": {"Ge": 49, "Te": 51}, "structure": {"method": "A learned potential's quench, last relaxed in r²SCAN+rVV10 by our DFT code.", "cubic_cell_side_angstrom": 14.39, "positions_angstrom": {"Ge": [[6.27, 0.99, 2.71], [13.91, 9.95, 8.44], [13.64, 7.28, 12.25], [7.72, 9.23, 6.04], [6.57, 6.51, 3.28], [10.28, 6.12, 7.92], [7.64, 7.47, 14.04], [13.88, 3.92, 13.67], [2.67, 3.09, 3.76], [8.69, 11.95, 8.72], [0.19, 12.2, 7.48], [6.23, 5.65, 6.97], [7.13, 14.08, 11.49], [3.35, 8.5, 2.15], [10.22, 0.46, 1.99], [3.15, 14.21, 4.28], [2.65, 3.14, 10.97], [1.02, 13.83, 2.74], [12.95, 9.66, 10.79], [3.99, 7.21, 10.1], [0.33, 10.3, 3.85], [14.14, 0.45, 0.79], [8.61, 3.33, 6.05], [14.18, 10.64, 14.26], [7.57, 10.27, 2.33], [6.88, 11.18, 13.09], [7.46, 4.94, 14.1], [7.51, 1.83, 12.96], [12.52, 1.02, 5.56], [4.05, 12.9, 8.57], [13.24, 3.29, 3.76], [0.77, 5.53, 8.87], [3.18, 9.06, 6.09], [7.26, 13.44, 5.52], [12.94, 3.59, 11.28], [6.36, 2.48, 4.83], [7.05, 11.13, 10.61], [10.83, 0.92, 8.86], [12.41, 6.4, 6.27], [8.09, 1.53, 1.06], [11.23, 12.45, 2.18], [8.59, 5.23, 10.0], [13.98, 13.58, 11.35], [13.7, 6.89, 2.02], [10.94, 10.17, 13.38], [7.66, 8.69, 10.15], [3.45, 7.03, 13.2], [10.69, 8.75, 4.08], [3.45, 13.14, 11.98]], "Te": [[4.36, 6.07, 1.27], [4.6, 4.54, 4.91], [13.17, 13.09, 3.98], [8.54, 6.08, 5.58], [12.54, 13.03, 14.21], [1.33, 8.17, 0.08], [2.31, 11.7, 5.82], [11.41, 1.41, 11.35], [8.98, 11.74, 0.12], [1.75, 11.56, 1.54], [5.44, 3.45, 13.28], [11.71, 5.63, 3.75], [9.93, 1.13, 4.53], [12.16, 2.26, 1.27], [0.88, 4.17, 2.17], [9.31, 11.04, 4.41], [11.18, 3.08, 7.44], [5.18, 0.73, 6.38], [5.9, 12.8, 3.29], [12.46, 9.44, 2.17], [1.66, 8.51, 8.44], [6.43, 11.43, 7.14], [5.62, 9.16, 14.25], [12.19, 5.97, 10.24], [4.8, 0.56, 10.39], [0.32, 2.82, 9.48], [9.74, 8.78, 8.41], [1.64, 7.84, 4.14], [1.5, 1.64, 5.61], [4.41, 10.89, 10.5], [5.69, 8.07, 7.97], [1.16, 0.92, 13.0], [8.27, 0.28, 8.86], [3.78, 1.46, 1.9], [1.51, 5.27, 12.3], [12.77, 9.12, 6.1], [8.45, 3.98, 1.96], [5.4, 13.19, 13.87], [0.24, 5.04, 6.28], [8.87, 7.73, 1.99], [11.05, 11.55, 11.05], [7.09, 3.57, 8.48], [0.77, 11.05, 11.73], [3.48, 4.8, 8.9], [5.59, 8.97, 4.09], [11.97, 13.33, 7.5], [9.46, 8.14, 12.26], [12.16, 6.05, 14.21], [1.46, 13.78, 9.17], [9.28, 3.83, 12.45], [6.42, 6.5, 11.24]]}}, "density": {"method": "The volume that VASP's r²SCAN+rVV10 gave after the learned potential's quench.", "known_error": "It was about 4% under the measured density in 32 chalcogenide glasses and films.", "g_per_cm3": 5.61}, "thermal_conductivity": {"method": "Calculated by the harmonic theory of Allen and Feldman, in r²SCAN+rVV10 without spin, by our plane-wave PAW DFT code. That relaxed the cell's atoms again at its volume, to 0.003 eV/Å, and found its force constants by perturbation theory, at 300 eV and Γ. They were interpolated to 4×4×4 wavevectors. The long-ranged forces of the Born charges are left out in this cell, where the filled and empty levels at that k-point, which may be a defect's, lie within 0.5 eV, and the levels there are smeared by 0.05 eV. A mode's diffusivity sums its couplings to the others by the heat flux, and we gave that sum's delta function a Gaussian's standard deviation of 0.32 meV, which is four spacings of the lower half of the modes. The modes have Bose–Einstein statistics, and the structure is frozen at every temperature. Anharmonicity, the long free paths of sound waves, any electrons' heat and a film's interfaces are left out.", "known_error": "It usually reads low, and it failed its check on changes. For about 35 chalcogenide glasses and films at room temperature, it gave a median of about 0.75 of the measured value, and 0.6 to 1.15 for eight in ten. Most bulk selenides read about 0.7, as did Ge₂Sb₂Te₅, the best-measured film, while one laboratory's films and two Te-rich glasses mostly read high. It followed the changes among bulk Ge–Ga–Se glasses, but among like tellurides it did worse than assuming none. Other temperatures are unchecked, and many such glasses soften or crystallise below 600 K.", "at_300_k_w_per_m_k": 0.199, "along_x_y_and_z_at_300_k_w_per_m_k": [0.193, 0.191, 0.213], "by_temperature_w_per_m_k": {"100 K": 0.182, "150 K": 0.192, "200 K": 0.196, "250 K": 0.198, "300 K": 0.199, "400 K": 0.2, "500 K": 0.2, "600 K": 0.201}}, "notes_on_the_results": {"remarks": ["2 of the 6 melts showed Bragg peaks at first, and ended amorphous only when cooled again, faster.", "1 of the 6 melts ended with crystallites or stacked layers, and is left out."]}, "run_times": ["r²SCAN+rVV10 relaxation, perturbation theory and Allen–Feldman sums in our DFT code (100 atoms): 1,269 s on 16 vCPUs (AMD EPYC)."]}